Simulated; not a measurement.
{"series": "Responses to fields and strains: Fluorite oxides, in a cell of 32 formula units, as a (001) film at +3% strain", "what_changes": "the host", "about": "These values are gathered from the members' own records, and the series may have further members that aren't given here. A pair of members is compared in the methods that have both. The methods disagree on it if two put it in opposite orders, each by more than any stated margin, and it's otherwise too close to tell if one is within that margin. Signs are counted likewise. A percentage is null where the mean size is within the margin. Agreement between methods doesn't show that they're right.", "quantities": [{"quantity": "the polar phase's static permittivity normal to the film", "methods_and_checks": ["DFT, for one domain at 0 K, from structures that the learned potential PET-MAD proposed. Each functional has its own relaxations. Against measurements, the static permittivity of stress-free cells in r²SCAN+rVV10 had errors of −31 to +145% (8 values) in HfO2 and its alloys and −11 to +27% (6 values) in ZrO2 and its alloys."], "members": [{"member": "Hf0.5Zr0.5O2", "r²SCAN+rVV10": 27.3, "r²SCAN": 29.2, "PBEsol": 28.4, "LDA": 25.8}, {"member": "HfO2", "r²SCAN+rVV10": 24.8, "r²SCAN": 26.8, "PBEsol": 26.0, "LDA": 23.7}, {"member": "ZrO2", "r²SCAN+rVV10": 30.0, "r²SCAN": 31.6, "PBEsol": 31.0, "LDA": 28.2}], "agreement": {"margin": 0.3, "all methods": {"on_each_member's_sign": {"agree": 3, "disagree": 0}, "on_each_pair's_order": {"agree": 3, "disagree": 0}}, "r²SCAN against r²SCAN+rVV10": {"on_each_member's_sign": {"agree": 3, "disagree": 0}, "on_each_pair's_order": {"agree": 3, "disagree": 0}, "mean_difference": 1.83, "mean_absolute_difference_as_percent_of_the_mean_size": 6.7, "mean_absolute_difference_in_changes_between_members_as_percent_of_their_mean_size": 7.7}, "PBEsol against r²SCAN+rVV10": {"on_each_member's_sign": {"agree": 3, "disagree": 0}, "on_each_pair's_order": {"agree": 3, "disagree": 0}, "mean_difference": 1.1, "mean_absolute_difference_as_percent_of_the_mean_size": 4.0, "mean_absolute_difference_in_changes_between_members_as_percent_of_their_mean_size": 3.8}, "LDA against r²SCAN+rVV10": {"on_each_member's_sign": {"agree": 3, "disagree": 0}, "on_each_pair's_order": {"agree": 3, "disagree": 0}, "mean_difference": -1.47, "mean_absolute_difference_as_percent_of_the_mean_size": 5.4, "mean_absolute_difference_in_changes_between_members_as_percent_of_their_mean_size": 13.5}}}, {"quantity": "the polar phase's e33, in C/m²", "methods_and_checks": ["DFT, for one domain at 0 K, from structures that the learned potential PET-MAD proposed. Each functional has its own relaxations. Signs are for an axis along the polarisation, as counted from the fluorite structure. This quantity wasn't checked against measurements in HfO2 or ZrO2."], "members": [{"member": "Hf0.5Zr0.5O2", "r²SCAN+rVV10": -2.53, "r²SCAN": -2.67, "PBEsol": -2.46, "LDA": -2.49}, {"member": "HfO2", "r²SCAN+rVV10": -2.46, "r²SCAN": -2.7, "PBEsol": -2.41, "LDA": -2.35}, {"member": "ZrO2", "r²SCAN+rVV10": -2.57, "r²SCAN": -2.54, "PBEsol": -2.5, "LDA": -2.62}], "agreement": {"margin": 0.015, "all methods": {"on_each_member's_sign": {"agree": 3, "disagree": 0}, "on_each_pair's_order": {"agree": 0, "disagree": 3}}, "r²SCAN against r²SCAN+rVV10": {"on_each_member's_sign": {"agree": 3, "disagree": 0}, "on_each_pair's_order": {"agree": 0, "disagree": 3}, "mean_difference": -0.117, "mean_absolute_difference_as_percent_of_the_mean_size": 5.4, "mean_absolute_difference_in_changes_between_members_as_percent_of_their_mean_size": 245.5}, "PBEsol against r²SCAN+rVV10": {"on_each_member's_sign": {"agree": 3, "disagree": 0}, "on_each_pair's_order": {"agree": 3, "disagree": 0}, "mean_difference": 0.0633, "mean_absolute_difference_as_percent_of_the_mean_size": 2.5, "mean_absolute_difference_in_changes_between_members_as_percent_of_their_mean_size": 18.2}, "LDA against r²SCAN+rVV10": {"on_each_member's_sign": {"agree": 3, "disagree": 0}, "on_each_pair's_order": {"agree": 3, "disagree": 0}, "mean_difference": 0.0333, "mean_absolute_difference_as_percent_of_the_mean_size": 2.6, "mean_absolute_difference_in_changes_between_members_as_percent_of_their_mean_size": 145.5}}}, {"quantity": "the polar phase's d33 with its plane clamped, in pm/V", "methods_and_checks": ["DFT, for one domain at 0 K, from structures that the learned potential PET-MAD proposed. Each functional has its own relaxations. Signs are for an axis along the polarisation, as counted from the fluorite structure. This quantity wasn't checked against measurements in HfO2 or ZrO2."], "members": [{"member": "Hf0.5Zr0.5O2", "note": "Its own record lists a doubt. The polar phase's softest strain has a modulus of 52 GPa in r²SCAN+rVV10, 32 GPa in r²SCAN, 48 GPa in PBEsol and 66 GPa in LDA, so the constants d that involve it are uncertain.", "r²SCAN+rVV10": -7.51, "r²SCAN": -8.03, "PBEsol": -7.59, "LDA": -7.46}, {"member": "HfO2", "note": "Its own record lists a doubt. The polar phase's softest strain has a modulus of 56 GPa in r²SCAN+rVV10, 35 GPa in r²SCAN, 50 GPa in PBEsol and 69 GPa in LDA, so the constants d that involve it are uncertain.", "r²SCAN+rVV10": -7.05, "r²SCAN": -7.92, "PBEsol": -7.22, "LDA": -6.77}, {"member": "ZrO2", "note": "Its own record lists a doubt. The polar phase's softest strain has a modulus of 49 GPa in r²SCAN+rVV10, 32 GPa in r²SCAN, 46 GPa in PBEsol and 64 GPa in LDA, so the constants d that involve it are uncertain.", "r²SCAN+rVV10": -7.84, "r²SCAN": -7.72, "PBEsol": -7.9, "LDA": -8.15}], "agreement": {"margin": 0.05, "all methods": {"on_each_member's_sign": {"agree": 3, "disagree": 0}, "on_each_pair's_order": {"agree": 1, "disagree": 2}}, "r²SCAN against r²SCAN+rVV10": {"on_each_member's_sign": {"agree": 3, "disagree": 0}, "on_each_pair's_order": {"agree": 1, "disagree": 2}, "mean_difference": -0.423, "mean_absolute_difference_as_percent_of_the_mean_size": 6.7, "mean_absolute_difference_in_changes_between_members_as_percent_of_their_mean_size": 125.3}, "PBEsol against r²SCAN+rVV10": {"on_each_member's_sign": {"agree": 3, "disagree": 0}, "on_each_pair's_order": {"agree": 3, "disagree": 0}, "mean_difference": -0.103, "mean_absolute_difference_as_percent_of_the_mean_size": 1.4, "mean_absolute_difference_in_changes_between_members_as_percent_of_their_mean_size": 13.9}, "LDA against r²SCAN+rVV10": {"on_each_member's_sign": {"agree": 3, "disagree": 0}, "on_each_pair's_order": {"agree": 3, "disagree": 0}, "mean_difference": 0.00667, "mean_absolute_difference_as_percent_of_the_mean_size": 2.9, "mean_absolute_difference_in_changes_between_members_as_percent_of_their_mean_size": 74.7}}}, {"quantity": "the monoclinic phase's static permittivity normal to the film, with its long axis (when stress-free) in the film's plane and its twofold axis in the film's plane", "methods_and_checks": ["DFT, for one domain at 0 K, from structures that the learned potential PET-MAD proposed. Each functional has its own relaxations. Against measurements, the static permittivity of stress-free cells in r²SCAN+rVV10 had errors of −31 to +145% (8 values) in HfO2 and its alloys and −11 to +27% (6 values) in ZrO2 and its alloys."], "members": [{"member": "Hf0.5Zr0.5O2", "r²SCAN+rVV10": 20.9, "r²SCAN": 21.3, "PBEsol": 22.0, "LDA": 20.9}, {"member": "HfO2", "r²SCAN+rVV10": 19.7, "r²SCAN": 20.1, "PBEsol": 20.8, "LDA": 19.9}, {"member": "ZrO2", "r²SCAN+rVV10": 22.2, "r²SCAN": 22.6, "PBEsol": 23.2, "LDA": 22.0}], "agreement": {"margin": 0.2, "all methods": {"on_each_member's_sign": {"agree": 3, "disagree": 0}, "on_each_pair's_order": {"agree": 3, "disagree": 0}}, "r²SCAN against r²SCAN+rVV10": {"on_each_member's_sign": {"agree": 3, "disagree": 0}, "on_each_pair's_order": {"agree": 3, "disagree": 0}, "mean_difference": 0.4, "mean_absolute_difference_as_percent_of_the_mean_size": 1.9, "mean_absolute_difference_in_changes_between_members_as_percent_of_their_mean_size": 0.0}, "PBEsol against r²SCAN+rVV10": {"on_each_member's_sign": {"agree": 3, "disagree": 0}, "on_each_pair's_order": {"agree": 3, "disagree": 0}, "mean_difference": 1.07, "mean_absolute_difference_as_percent_of_the_mean_size": 5.1, "mean_absolute_difference_in_changes_between_members_as_percent_of_their_mean_size": 4.0}, "LDA against r²SCAN+rVV10": {"on_each_member's_sign": {"agree": 3, "disagree": 0}, "on_each_pair's_order": {"agree": 3, "disagree": 0}, "mean_difference": 0.0, "mean_absolute_difference_as_percent_of_the_mean_size": 0.6, "mean_absolute_difference_in_changes_between_members_as_percent_of_their_mean_size": 16.0}}}]}